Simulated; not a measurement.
{"formula": "C8H12IN3", "space_group": "P-1", "property": "spin–orbit splittings at the band edges", "method": {"name": "r²SCAN with spin–orbit coupling", "program": "dft", "known_error": "In our tests on 11 semiconductors with no atom heavier than tellurium, r²SCAN's split-off energies were typically 5% under the measured ones (in Carrier and Wei, arXiv:cond-mat/0403409), while its gaps are usually too narrow, and its spin splittings have had only one test against measurement (Sakano et al., arXiv:1205.3005)."}, "notes": ["The bands, and so the gap, were made self-consistent with spin–orbit coupling, with no atom moved.", "The crystal has an inversion, which with time reversal keeps every level twofold, so no band's spins are split.", "Coordinates of k are in the reciprocal axes of the conventional cell.", "The remaining notes are on the crystal's structure and ground state.", "In a crystal of molecules, the gap in r²SCAN+rVV10 was typically 35 to 45% narrower than by G₀W₀ in our tests.", "With spin–orbit coupling a gap in r²SCAN+rVV10 is usually too narrow, so it needn't be nearer the real one than the gap without."], "values": {"r²SCAN_gap_without_the_coupling_eV": 3.65, "r²SCAN_gap_with_the_coupling_eV": 3.43, "valence_top_at": "zone-boundary point k = (0, 0, 0.5)", "conduction_bottom_at": "zone-boundary point k = (0.5, 0, 0.5)", "valence_spin_splitting_meV": 0, "valence_spin_splitting_coefficient_α_eV_Å": 0, "conduction_spin_splitting_meV": 0, "conduction_spin_splitting_coefficient_α_eV_Å": 0}, "structure": {"cell": {"a": 7.733, "b": 7.793, "c": 8.925, "alpha": 88.33, "beta": 86.18, "gamma": 75.65}, "sites": [["C", "2i", 0.0404, 0.1817, 0.0712], ["C", "2i", 0.0419, 0.7896, 0.6877], ["C", "2i", 0.1882, 0.1184, 0.1502], ["C", "2i", 0.2459, 0.0941, 0.4262], ["C", "2i", 0.2918, 0.3822, 0.74], ["C", "2i", 0.2843, 0.6742, 0.8605], ["C", "2i", 0.3082, 0.4766, 0.8848], ["C", "2i", 0.3353, 0.1928, 0.7654], ["H", "2i", -0.0211, 0.8078, 0.0477], ["H", "2i", 0.1198, 0.7531, 0.5828], ["H", "2i", 0.1606, 0.1259, 0.5286], ["H", "2i", 0.1558, 0.4213, 0.7008], ["H", "2i", 0.2132, 0.4518, 0.9738], ["H", "2i", 0.3258, 0.0621, 0.1145], ["H", "2i", 0.3117, 0.9531, 0.4238], ["H", "2i", 0.311, 0.7349, 0.9621], ["H", "2i", 0.3443, 0.1732, 0.4181], ["H", "2i", 0.3743, 0.7026, 0.7692], ["H", "2i", 0.385, 0.4118, 0.6508], ["H", "2i", 0.4424, 0.4237, 0.923], ["N", "2i", 0.1013, 0.7625, 0.8254], ["N", "2i", 0.1332, 0.1381, 0.2997], ["N", "2i", 0.3696, 0.0421, 0.79], ["I", "2i", 0.2119, 0.6117, 0.3036]], "relaxed_in": "r²SCAN+rVV10", "starting_structure": "a measured one from the Crystallography Open Database"}, "ground_state": {"method": "r²SCAN+rVV10", "program": "dft", "energy_above_hull_meV_per_atom": 191, "magnetic_order": "none"}, "notes_on_the_results": {"notes": ["Without the coupling, neither edge is a threefold level that lies clear of the other bands, so no split-off energy is given."]}, "run_times": {"this_property": ["r²SCAN single point, 2 runs (48 atoms): 10 s (3×3×3 k-mesh) and 24 s (80 k-points) on 16 vCPUs (Intel Xeon).", "r²SCAN single point with band energies, 3 runs (48 atoms, 3×3×3 k-mesh): from 8 s (bands at 30 k-points) to 20 s (bands at 106 k-points) on 16 vCPUs, summing to 40 s.", "r²SCAN+SOC single point with band energies (48 atoms, 3×3×3 k-mesh, with a search for the band edges over many further k-points): 44 s on 16 vCPUs (Intel Xeon).", "Together these used 31 vCPU-minutes."]}}